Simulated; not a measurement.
{"formula": "RuGa3", "space_group": "P4_2/mnm", "property": "Seebeck coefficient against doping and temperature", "of": {"carriers": "electrons"}, "method": {"name": "Boltzmann equation at a constant relaxation time, on HSE06's bands with spin–orbit coupling, as our own script fitted them to its levels and r²SCAN's", "program": "The DFT code and BoltzTraP2 26.3.1", "known_error": "In our tests on 16 doped crystals with gaps under 1 eV in r²SCAN, it missed 66 measured coefficients by 20 μV/K in the median, and nine in ten by under 70."}, "notes": ["BoltzTraP2 interpolated the bands from 225 k-points that symmetry leaves distinct, and misses further points near the edges by about 3 meV.", "In an intermetallic compound of a transition metal, HSE06 can make the gap far too wide.", "Each mass is that of one parabolic band with as many electrons and the same conductivity or Seebeck coefficient. Those are of the electrons alone, and count the undoped crystal's own among them.", "The values without an axis are for grains of all orientations side by side.", "While one sign of carrier conducts, the coefficient depends on how the relaxation time changes with energy, and not on its length. The second set of values has scattering in proportion to the density of states, which in doped crystals missed measurements by more, nearly always falling short, and sometimes had the wrong sign.", "Doping only moves the Fermi level in the static crystal's bands, which is crude at 10²¹ per cm³. Phonon drag and polarons are left out, and whether the crystal can be so doped or so heated isn't calculated.", "The remaining notes are on the crystal's structure and ground state.", "In an intermetallic compound, boride, carbide or silicide of a transition metal, the gap in r²SCAN can be too wide as well as too narrow."], "caution": "Some of these results are doubtful; see the notes after them.", "structure": {"cell": {"a": 6.461, "c": 6.727}, "sites": [["Ru", "4f", 0.1598, 0.1598, 0], ["Ga", "4c", 0, 0.5, 0], ["Ga", "8j", 0.3455, 0.3455, 0.2655]], "relaxed_in": "r²SCAN", "starting_structure": "a measured one from the Crystallography Open Database"}, "values": {"net_doping_per_cm3": [1e+18, 1e+19, 1e+20, 1e+21], "seebeck_coefficient_microvolt_per_K": {"300 K": [-499, -303, -131, -66], "600 K": [-614, -424, -239, -117], "900 K": [106, -452, -317, -158]}, "seebeck_coefficient_with_scattering_by_density_of_states_microvolt_per_K": {"300 K": [-437, -243, -77, 43], "600 K": [-527, -338, -150, -1], "900 K": [221, -332, -215, -50]}, "seebeck_coefficient_by_axis_microvolt_per_K": {"a": {"300 K": [-498, -303, -132, -69], "600 K": [-614, -424, -240, -117], "900 K": [104, -452, -316, -156]}, "c": {"300 K": [-500, -304, -130, -61], "600 K": [-614, -424, -239, -116], "900 K": [110, -452, -319, -160]}}, "conductivity_over_relaxation_time_1e18_per_ohm_m_s": {"300 K": [0.038, 0.38, 3.4, 19], "600 K": [0.027, 0.27, 2.5, 16], "900 K": [0.081, 0.19, 1.8, 13]}, "conductivity_over_relaxation_time_by_axis_1e18_per_ohm_m_s": {"a": {"300 K": [0.032, 0.32, 2.8, 16], "600 K": [0.023, 0.23, 2.1, 13], "900 K": [0.067, 0.16, 1.5, 11]}, "c": {"300 K": [0.05, 0.5, 4.5, 25], "600 K": [0.036, 0.36, 3.3, 21], "900 K": [0.11, 0.26, 2.3, 17]}}, "undoped_seebeck_coefficient_microvolt_per_K": {"600 K": 358, "900 K": 298}, "undoped_seebeck_coefficient_with_scattering_by_density_of_states_microvolt_per_K": {"600 K": 442, "900 K": 348}, "undoped_seebeck_coefficient_by_axis_microvolt_per_K": {"a": {"600 K": 349, "900 K": 298}, "c": {"600 K": 368, "900 K": 300}}, "undoped_conductivity_over_relaxation_time_1e18_per_ohm_m_s": {"600 K": 0.0037, "900 K": 0.092}, "undoped_conductivity_over_relaxation_time_by_axis_1e18_per_ohm_m_s": {"a": {"600 K": 0.0031, "900 K": 0.076}, "c": {"600 K": 0.005, "900 K": 0.12}}, "undoped_carriers_of_each_sign_per_cm3": {"600 K": 3.8e+16, "900 K": 1.2e+18}, "fermi_level_above_the_conduction_band_bottom_eV": {"300 K": [-0.09, -0.02, 0.06, 0.21], "600 K": [-0.24, -0.12, 0.01, 0.17], "900 K": [-0.4, -0.26, -0.08, 0.13]}, "conductivity_mass_in_electron_masses": {"300 K": [0.74, 0.75, 0.84, 1.5], "600 K": [1.0, 1.0, 1.1, 1.8], "900 K": [1.5, 1.5, 1.6, 2.1]}, "seebeck_mass_in_electron_masses": {"300 K": [1.0, 1.0, 1.1, 2.2], "600 K": [1.3, 1.4, 1.4, 2.2], "900 K": [1.8, 1.8, 1.8, 2.2]}, "highest_power_factor_over_relaxation_time_1e10_W_per_m_K2_s": {"300 K": 8.2, "600 K": 22, "900 K": 33}, "doping_at_that_power_factor_per_cm3": {"300 K": 1e+21, "600 K": 1e+21, "900 K": 1e+21}, "seebeck_coefficient_at_that_power_factor_microvolt_per_K": {"300 K": -66, "600 K": -117, "900 K": -158}, "with_a_coefficient_of_at_least_100_microvolt_per_K": {"highest_power_factor_over_relaxation_time_1e10_W_per_m_K2_s": {"300 K": 5.8}, "doping_at_that_power_factor_per_cm3": {"300 K": 9e+19}, "seebeck_coefficient_at_that_power_factor_microvolt_per_K": {"300 K": -138}}, "gap_of_these_bands_eV": 0.8}, "ground_state": {"method": "r²SCAN", "program": "dft", "energy_above_hull_meV_per_atom": 0, "magnetic_order": "none"}, "notes_on_the_results": {"notes": ["The bands are r²SCAN's, corrected by a fit to HSE06's own levels at 36 k-points. Near the edges the fit misses a point that is left out of it by about 5 meV, on average.", "The bands have a gap of 0.80 eV, against a gap of 0.58 eV in r²SCAN with spin–orbit coupling.", "Within 0.3 eV of their bottom, the conduction bands have minima at a point near k = (0, 0, 0.38) (2 valleys) and at M (one valley, shared by 2 bands, 0.21 eV higher). Here k is in the reciprocal axes of the conventional cell. Valleys with a barrier of under 15 meV between them count as one.", "The undoped crystal's own electrons and holes change the coefficient by 10 μV/K or more up to 10¹⁹ per cm³ at 900 K, and the second set's often at heavier doping and lower temperature too. Those values, of which some even have their sign reversed, hang on the gap, and on giving electrons and holes the same relaxation time.", "The undoped values hang on the gap, and the coefficient above all on the assumption that electrons and holes have the same relaxation time. At 600 K they hold only for a perfect crystal, since a real one's defects can outnumber so few carriers. At 300 K the gap is too wide for the sums to give them.", "The highest power factor is sought among the dopings of 10¹⁷ to 10²¹ per cm³ that give the coefficient the carriers' own sign, and leave the Fermi level within 0.5 eV of the gap. At 300, 600 and 900 K it is still rising at one of those limits. At 300 K its coefficient is under 100 μV/K in size, so the carriers' own conduction of heat would leave a poor thermoelectric."]}, "run_times": {"this_property": ["r²SCAN+SOC single point with band energies, 8 runs (16 atoms, 5×5×5 k-mesh): from 18 s (bands at 6 k-points) to 51 s (bands at 58 k-points) on 16 vCPUs (AMD EPYC), summing to 4.4 min.", "Gaussian-process model of a hybrid's correction to the bands, 3 runs: 2 to 3 s each on 4 vCPUs (AMD EPYC), summing to 8 s.", "HSE06+SOC single point with band energies, 5 runs (16 atoms, 3×3×3 k-mesh, bands at 6 k-points, light settings): 62 to 93 s each on 32 vCPUs (AMD EPYC), summing to 6.5 min.", "BoltzTraP2, band interpolation and Boltzmann transport (16 atoms, 11 bands, 225 irreducible k-points): 12 s on 4 vCPUs (AMD EPYC).", "BoltzTraP2, band interpolation and search for valleys (16 atoms, 11 bands, 225 irreducible k-points): 11 s on 4 vCPUs (AMD EPYC).", "Together these used 4.7 vCPU-hours."]}}